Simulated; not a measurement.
{"formula": "Y2Sc3Pt4", "space_group": "P2_1/c", "property": "electric field gradients and quadrupole couplings", "method": {"name": "r²SCAN", "program": "dft", "known_error": "These runs use's own PAW data, which differ from the ground state's."}, "notes": ["The gradients are for atoms at rest. Vzz is the tensor's principal value of largest size. A coupling is the size of eQVzz/h, for the isotope's tabulated quadrupole moment Q (Stone, IAEA, INDC(NDS)-0833, 2021). A site's number counts its element's sites in the structure's order.", "Spin–orbit coupling is left out, which can move the gradients at and beside Pt. In our tests it moved some heavy elements' by next to nothing, and Bi's in Bi₂Se₃ by over half."], "caution": "Some of these results are doubtful; see the notes after them.", "values": {"sites": {"Y": {"Vzz_1e21_V_per_m2": -2.08, "asymmetry": 0.83}, "Sc1": {"Vzz_1e21_V_per_m2": -1.3, "asymmetry": 0.91, "isotope": "45Sc", "quadrupole_coupling_size_MHz": 6.94, "highest_NQR_line_MHz": 1.35}, "Sc2": {"Vzz_1e21_V_per_m2": 1.2, "asymmetry": 0.6, "isotope": "45Sc", "quadrupole_coupling_size_MHz": 6.37, "highest_NQR_line_MHz": 1.31}, "Pt1": {"Vzz_1e21_V_per_m2": -20.0, "asymmetry": 0.63, "Vzz_axis": "at 41° to its shortest bond (to Sc)"}, "Pt2": {"Vzz_1e21_V_per_m2": -27.5, "asymmetry": 0.19, "Vzz_axis": "at 58° to its shortest bond (to Sc)"}}}, "structure": {"cell": {"a": 7.252, "b": 7.311, "c": 7.472, "beta": 110.54}, "sites": [["Y", "4e", 0.3084, 0.1753, 0.431], ["Sc", "2a", 0, 0, 0], ["Sc", "4e", 0.2514, 0.6624, 0.2526], ["Pt", "4e", -0.0005, 0.6382, 0.8704], ["Pt", "4e", 0.4139, 0.5443, 0.6453]], "relaxed_in": "r²SCAN", "starting_structure": "a calculated one from the Alexandria database"}, "ground_state": {"method": "r²SCAN", "program": "dft", "energy_above_hull_meV_per_atom": 0, "magnetic_order": "none"}, "notes_on_the_results": {"notes": ["By Löwdin's projections in the DFT code, Pt1's d orbitals hold 9.06 electrons, and dxy + dx²−y² − (dxz + dyz)/2 − dz² is +0.03, with z along the axis of Vzz; Pt2's d orbitals hold 9.06 electrons, and dxy + dx²−y² − (dxz + dyz)/2 − dz² is +0.02, with z along the axis of Vzz. These counts move charge from anions to cations, so they compare only between sites with like neighbours, and to about 0.03 electron. A positive imbalance makes Vzz more positive, but uneven p orbitals, which aren't counted, often outweigh it.", "The gradient at Pt1 and Pt2 is what is left of large parts that cancel.", "At Y, Sc1 and Sc2, a coarser mesh of k-points may change the gradient by up to a quarter, or by 0.04 × 10²¹ V/m² where it is small.", "We haven't compared a gradient at Pt1 and Pt2 with measurement, so the known error doesn't cover it.", "Where the asymmetry is near 1, Vzz's sign and axis say little."]}, "run_times": {"this_property": ["r²SCAN single point with electric field gradients (18 atoms, 540 k-points): 3.4 min on 16 vCPUs (Intel Xeon).", "r²SCAN single point with electric field gradients on a coarser k-mesh as a check (18 atoms, 240 k-points): 2.6 min on 4 vCPUs (Intel Xeon).", "r²SCAN single point (18 atoms, 240 k-points): 37 s on 16 vCPUs (AMD EPYC).", "Together these used 74 vCPU-minutes."]}}